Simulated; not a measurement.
{"formula": "Hf4CuIn", "space_group": "P4/mmm", "property": "orbital make-up of the electronic states", "method": {"name": "r²SCAN, with Löwdin's projections of the states", "program": "our DFT code", "known_error": "In our tests on 61 crystals, our DFT code and VASP agreed within 0.05 eV on a centre and 1 point on a share nine times in ten, but another choice of orbitals often changes a share by 10 to 60% of itself, and typically moves a centre by 0.1 eV, or by 0.3 for an early metal's d and 0.7 for a metal's p."}, "notes": ["Our DFT code projects the states on free atoms' orbitals, made orthogonal by Löwdin's method, and our own script averages over energy, so counts and shares are approximate.", "A shell's centre is the mean energy of the middle 80% of its filled states, over all its element's atoms, and its marks are the means around their 10% and 90% points. Its count includes its share of the bonds, so a formally empty shell has one too.", "Energies are from the Fermi level, and states are counted down to −12 eV, or −17 for Hf 5d, In 5s and In 5p. A shell may have gaps between its marks, so its centre is a mean and needn't be a level. Weight in a distant band can pull a mark far out, and the centre too.", "Densities of states are of both spins, and are converged to about 5%, except beside narrow peaks and in dips. Those at the Fermi level are averaged over about 0.1 eV, so beside a steep edge they take in its tail.", "The rest of the states lies in shells that aren't named, such as most elements' outer s, or in no orbital, as between the atoms. Most metals' empty p shells aren't projected on, so their neighbours' counts and shares take in part of that weight.", "These states are calculated without spin–orbit coupling, which would split Hf 5d and In 5p."], "structure": {"cell": {"a": 3.125, "c": 12.484}, "sites": [["Hf", "2g", 0, 0, 0.313], ["Hf", "2h", 0.5, 0.5, 0.1409], ["Cu", "1a", 0, 0, 0], ["In", "1d", 0.5, 0.5, 0.5]], "relaxed_in": "r²SCAN", "starting_structure": "a calculated one from the Alexandria database"}, "values": {"filled_shells": {"Hf 5d": {"electrons_per_atom": 3.1, "centre_eV": -1.88, "lower_mark_eV": -4.3, "upper_mark_eV": -0.5}, "Cu 3d": {"electrons_per_atom": 9.6, "centre_eV": -3.57, "lower_mark_eV": -4.2, "upper_mark_eV": -2.5}, "In 5s": {"electrons_per_atom": 1.1, "centre_eV": -6.14, "lower_mark_eV": -8.7, "upper_mark_eV": -2.7}, "In 5p": {"electrons_per_atom": 2.4, "centre_eV": -2.94, "lower_mark_eV": -6.8, "upper_mark_eV": -0.5}}, "states_at_the_fermi_level_per_eV_per_atom": 0.63, "mean_states_per_eV_per_atom_in_ranges_from_the_fermi_level": {"−1.5 to 0 eV": 0.83, "−0.3 to 0 eV": 0.53, "0 to 0.3 eV": 0.62, "0 to 1.5 eV": 0.75}, "shares_at_the_fermi_level_percent": {"Hf 5d": 71, "In 5p": 11, "Cu 3d": 2, "In 5s": 2, "the rest": 14}, "states_at_the_fermi_level_per_eV_per_atom_of_its_element": {"Hf 5d": 0.67, "Cu 3d": 0.089, "In 5s": 0.066, "In 5p": 0.42}}, "ground_state": {"method": "r²SCAN", "program": "our DFT code", "energy_above_hull_meV_per_atom": 3, "magnetic_order": "none"}, "notes_on_the_results": {"notes": ["Within 1.5 eV of the Fermi level the density of states, per eV and atom and averaged over about 0.1 eV, is highest (1.42) at −1.10 eV. It stays above half of that from −1.78 to −0.83 eV, which reaches beyond those 1.5 eV. Within 1.5 eV of the Fermi level it is lowest (0.49) at −0.15 eV."]}, "run_times": {"this_property": ["Our DFT code, r²SCAN single point with density of states (6 atoms, 363 k-points, 2,646-point k-mesh for the density of states): 49 s on 4 vCPUs (AMD EPYC)."]}}